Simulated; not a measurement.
{"formula": "CsTl2Sc3F12", "space_group": "R-3m", "property": "effective masses", "method": {"name": "r²SCAN without spin–orbit coupling or phonons, as the bare bands' conductivity masses, averaged over each edge's carriers at 300 K", "program": "The DFT code and BoltzTraP2 26.3.1"}, "notes": ["A carrier's mass is the harmonic mean over directions.", "The distance to the next band is the least at one k-point, among the states within 0.1 eV of the edge.", "Spin–orbit coupling on its heavy atoms can change the masses markedly.", "Values are capped at 50 mₑ. A heavier mass is only rough, and the interpolation's noise can make it far too light.", "Coordinates of k are in the reciprocal axes of the conventional cell.", "The remaining notes are on the crystal's structure and ground state.", "The gap of a halide in r²SCAN is typically 25 to 35% too narrow, by our tests.", "With spin–orbit coupling a gap in r²SCAN is usually too narrow, so it needn't be nearer the real one than the gap without."], "caution": "Some of these results are doubtful; see the notes after them.", "values": {"electron_mass_mₑ": 10, "electron_masses_by_direction_mₑ": {"in the ab plane": 7.0, "along c": "over 50"}, "electron_density_of_states_mass_mₑ": 20, "effective_density_of_conduction_states_at_300_K_per_cm3": 2.3e+21, "conduction_bottom_at": "Γ", "distance_to_the_next_conduction_band_eV": 0.0, "hole_mass_mₑ": 3.8, "hole_masses_by_direction_mₑ": {"in the ab plane": 5.2, "along c": 2.5}, "hole_density_of_states_mass_mₑ": 3.5, "effective_density_of_valence_states_at_300_K_per_cm3": 1.6e+20, "valence_top_at": "Γ", "distance_to_the_next_valence_band_eV": 0.26}, "structure": {"cell": {"a": 7.797, "c": 19.421}, "sites": [["Cs", "3a", 0, 0, 0], ["Tl", "6c", 0, 0, 0.3557], ["Sc", "9d", 0.5, 0, 0.5], ["F", "18h", 0.1209, 0.8791, 0.1481], ["F", "18h", 0.1343, 0.8657, 0.734]], "relaxed_in": "r²SCAN", "starting_structure": "a calculated one from the Alexandria database"}, "ground_state": {"method": "r²SCAN", "program": "dft", "energy_above_hull_meV_per_atom": 16, "magnetic_order": "none"}, "notes_on_the_results": {"notes": ["Electrons, whose edge lies at Γ: 6.99 mₑ in the ab plane and 72 along c, with a harmonic mean of 9.99. Their density-of-states mass, with all bands and valleys, is 20.3 mₑ. Two bands meet at the edge, to within 5 meV.", "HSE06 puts the conduction bottom near k = (0.33, 0.33, 0.16), so the electrons' masses may differ from these."], "on_the_method": {"known_error": "We have no test on bands as narrow as its electrons' and holes', whose masses depend strongly on the functional, and whose real carriers often hop as small polarons."}}, "run_times": {"this_property": ["r²SCAN single point with band energies (18 atoms, 3×3×3 k-mesh, bands at 28 k-points): 12 s on 4 vCPUs (Intel Xeon).", "r²SCAN single point with band energies, 4 runs (18 atoms, 3×3×3 k-mesh): from 13 s (bands at 172 k-points) to 25 s (bands at 320 k-points) on 16 vCPUs, summing to 73 s.", "BoltzTraP2, band interpolation and Boltzmann transport (18 atoms, 10 bands, 271 irreducible k-points): 6 s on 4 vCPUs (Intel Xeon).", "Together these used 21 vCPU-minutes."]}}